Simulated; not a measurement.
{"formula": "Ba6Nb2O11", "space_group": "P1", "property": "refractive index and optical absorption", "method": {"name": "r²SCAN by independent particles, moved to HSE06's gap, without excitons, local fields, phonons or spin–orbit coupling", "program": "dft", "known_error": "In our tests on 54 crystals with direct gaps over 1.2 eV, it missed the refractive index measured below the gap by 3% on average, while Abbe numbers were about a quarter too high, and absorption near the edge was often only half the measured."}, "notes": ["The onsets share the error of HSE06's gap. In our tests on 35 oxides of early transition metals to which it gave over 4 eV, HSE06's gap was always wider than the measured one, mostly an edge of absorption, by 1.0 eV on average.", "Coordinates of k are in the reciprocal axes of the conventional cell.", "The remaining notes are on the crystal's structure and ground state.", "In a wide-gap oxide of Ti, V, Nb, Ta, Mo or W, the gap in r²SCAN is typically 0 to 15% below the measured edge of absorption, by our tests."], "structure": {"cell": {"a": 6.188, "b": 6.196, "c": 20.402, "alpha": 91.09, "beta": 97.44, "gamma": 119.54}, "sites": [["Ba", "1a", 0, 0, 0], ["Ba", "1a", 0.0391, 0.4949, 0.6838], ["Ba", "1a", 0.1097, 0.0774, 0.1837], ["Ba", "1a", 0.1797, 0.0384, 0.3732], ["Ba", "1a", 0.2681, 0.6294, 0.8735], ["Ba", "1a", 0.3885, 0.1807, 0.7159], ["Ba", "1a", 0.4752, 0.7615, 0.2161], ["Ba", "1a", 0.5282, 0.7223, 0.4058], ["Ba", "1a", 0.6174, 0.2939, 0.9053], ["Ba", "1a", 0.659, 0.8078, 0.5894], ["Ba", "1a", 0.7249, 0.3666, 0.0888], ["Ba", "1a", 0.9385, 0.4379, 0.5006], ["Nb", "1a", 0.2952, 0.1173, 0.5447], ["Nb", "1a", 0.3641, 0.6821, 0.0447], ["Nb", "1a", 0.7561, 0.3992, 0.2947], ["Nb", "1a", 0.8281, 0.8347, 0.7946], ["O", "1a", 0.0058, 0.5313, 0.3712], ["O", "1a", 0.0275, 0.4567, 0.9885], ["O", "1a", 0.1259, 0.8378, 0.6024], ["O", "1a", 0.1973, 0.9927, 0.8256], ["O", "1a", 0.1991, 0.7991, 0.1048], ["O", "1a", 0.2346, 0.3456, 0.6014], ["O", "1a", 0.3136, 0.4092, 0.1038], ["O", "1a", 0.3648, 0.8955, 0.4895], ["O", "1a", 0.4165, 0.9578, 0.9868], ["O", "1a", 0.4411, 0.4004, 0.2946], ["O", "1a", 0.4591, 0.6219, 0.7634], ["O", "1a", 0.4641, 0.387, 0.4854], ["O", "1a", 0.5226, 0.5571, 0.985], ["O", "1a", 0.5734, 0.0609, 0.3259], ["O", "1a", 0.6245, 0.2343, 0.6042], ["O", "1a", 0.7032, 0.9018, 0.0988], ["O", "1a", 0.7678, 0.9583, 0.8715], ["O", "1a", 0.8066, 0.2653, 0.2181], ["O", "1a", 0.8288, 0.5202, 0.7948], ["O", "1a", 0.8851, 0.738, 0.2636], ["O", "1a", 0.8872, 0.01, 0.7181], ["O", "1a", 0.9589, -0.0014, 0.4858]], "relaxed_in": "r²SCAN", "starting_structure": "a guess, made by putting other elements into another crystal's structure, and relaxing or resizing it with learned potentials"}, "values": {"refractive_index_at_long_wavelengths": 1.99, "electronic_permittivity": 3.94, "refractive_index_at_589_nm": 2.03, "refractive_index_at_589_nm_by_polarisation": {"at 23° from b": 2.02, "at 51° from a": 2.03, "nearly perpendicular to the ab plane": 2.04}, "birefringence_at_long_wavelengths": 0.019, "birefringence_at_589_nm": 0.02, "abbe_number": 32, "onset_of_direct_absorption_at_1_per_μm_eV": 5.09, "onset_above_band_gap_eV": 0.19, "onset_of_direct_absorption_at_10_per_μm_eV": 5.33, "direct_absorption_at_589_nm_per_μm": 0, "efficiency_of_an_ideal_solar_cell_0.5_μm_thick_by_direct_absorption_percent": 0.0}, "ground_state": {"method": "r²SCAN", "program": "dft", "energy_above_hull_meV_per_atom": 0, "magnetic_order": "none"}, "notes_on_the_results": {"notes": ["Every transition is moved up by 1.00 eV, which makes the least direct gap 4.94 eV, as in HSE06. The band gap in HSE06 is 4.91 eV, and without phonons nothing is absorbed between the two.", "The transition across r²SCAN's least direct gap, at the zone-boundary point k = (−0.5, 0.5, 0.5), is forbidden or nearly so: its Kane energy 2|p|²/m is under 0.01 eV. The first transition at that point whose mean Kane energy is 1 eV or more lies 0.79 eV higher.", "The polarisations' onsets lie close together: their spread, from where one reaches 1 per μm to where all do, is 0.08 eV.", "Up to 12 eV, the mean ε₂, smoothed, has peaks of 5.3 at 6.3 eV and 4.9 at 8.6 eV."]}, "run_times": {"this_property": ["HSE06 single point with band energies (38 atoms, 9 k-points, bands at 5 k-points): 70 s on 16 vCPUs (AMD EPYC).", "r²SCAN single point with independent-particle optics, 2 runs (38 atoms, 30 k-points): 59 s (1 k-point for the optics, 152 empty bands) and 35 min (213 empty bands) on 16 vCPUs (AMD EPYC).", "Together these used 9.8 vCPU-hours."]}}